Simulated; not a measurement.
{"title": "CH₂F₂ breaking its C–F bond, on bare NiO(100)", "sort": "an etchant's dissociation", "process": "chemical etching, by neutral molecules or atoms in a vacuum, with no ions, light or solvent", "equation": "the surface + CH₂F₂(g) → CH₂F (on 1 Ni and 1 O) + F (on 1 Ni)", "notation": "A star marks an atom that is bound to the rest of the solid, a dot a dangling bond, and (g) one molecule or atom in the gas.", "surface": "bare NiO(100).", "molecules": ["CH₂F₂, difluoromethane"], "series": [{"series": "A molecule breaks one of its bonds on a bare surface (the surface: bare NiO(100))", "what_changes": "the etchant", "here": "CH₂F₂"}, {"series": "A molecule breaks one of its bonds on a bare surface (the etchant: CH₂F₂)", "what_changes": "the surface and its site", "here": "bare NiO(100)"}], "method": {"slab": "The slab was cut from the bulk crystal, with 3 planes, of which the lowest is held. Its (111) planes of Ni have opposed moments, and the lattice is cubic, at that state's relaxed volume. Its back is bare and relaxed. For this record DFT relaxed all but the 32 held atoms of the slab's 96 (Ni₄₈O₄₈), in a periodic cell of 11.74 by 11.74 Å at 90° (1.38 nm²) that is 22.5 Å high.", "dft": "Plane-wave PAW DFT, with a cutoff of 570 eV (around which the plane waves fade out), the Γ point alone, Gaussian smearing of 0.01 eV and a dipole correction. Each gas is one molecule in a box, at the same cutoff. Structures were converged on r²SCAN+rVV10's own forces, to 0.03 eV/Å unless a doubt says otherwise, by our optimiser, in which a learned potential only chooses the next point. Each energy is then a single point with a search for lower electronic states, magnetic ones included. The values in HSE06-D3(BJ), rev-vdW-DF2 and RPBE are such single points on r²SCAN+rVV10's structures, and not those methods' own minima or saddles. RPBE has no dispersion term, so can put a state that dispersion binds, as it does a large adsorbed molecule, far too high.", "search": "Paths were searched with the potential PET-MAD (PET-MAD-S 1.6, learned from r²SCAN without spin), with D3(BJ) added. From 1 choice of reacting atoms it relaxed 151 poses with the bonds half made, tried to climb from 1 of them to saddles, and drove the bonds from 16 other starts, and found 12 paths, repeats included. 5 of the lowest paths were then tried in DFT. The record gives one that runs downhill from the gas if there is one, and otherwise the lowest, preferring those without side reactions. Each saddle has a negative curvature in DFT, and was followed down on both sides. A lower path, or another reaction altogether, may exist. Any barrier between the gas and the path's start wasn't searched for in DFT. Beside those counts, a second search from 21 new starts, with another learned potential, offered DFT two further paths. The lowest product was sought from poses of the whole gas, and then by 648 relaxations in another learned potential, with the fragments set down at random sites or as in like cases' products. DFT relaxed 4 of the forms that those searches gave. The times that are listed leave out those searches' runs on the potentials.", "zero_point_terms": "They are harmonic, from the vibrations of 15 atoms at and around the reacting bonds, with all the others held.", "warnings": "The optimiser's points go through the program's interface for dynamics, which can warn of a trajectory's energy whenever the search jumps to an unrelated structure. A real change of electronic state at a given structure shows against its single point, and is then listed as a doubt."}, "known_errors": ["This sort of step hasn't been checked against measurements. Where 17 saddles from the same search were set against experiments, mostly for small molecules on silicon and metals, r²SCAN+rVV10's energy from the gas was off by 0.38 eV on average (70% of their mean size), and too low in 16.", "In a random 44 steps with a whole barrier, a harder search from another seed moved that by a mean 0.04 eV (3%), and lowered no highest saddle by over 0.05 eV, but in two it found only a barrier 0.3 or 0.5 eV (5 or 48%) higher. Of eight with a partial or stray path, it lowered one by 1.05 eV (75% of those barriers' mean). Of 11 with no barrier, it gave a saddle in one. ", "Energies are electronic ones, extrapolated to no smearing, with no zero-point, thermal or entropy terms and no spin–orbit coupling. They hold for this slab and coverage, and the slab's size wasn't varied for this case.", "The usual search tries only some starts, at nearby pairs of sites, so for a dissociation it can miss a much easier route, such as an attack from another side or by a farther atom."], "doubts": ["No Hubbard U is applied to Ni.", "Some of these results are doubtful; see the notes after them."], "reacting_bonds": {"mechanism_searched": "One C–F bond parts. The halves were drawn towards open atoms of the surface, but are free to end anywhere, or to part further.", "site_and_mechanism": "with F drawn to Ni and C to O", "bonds_to_break": ["F100–C97"], "pairs_that_the_search_drew_together": ["Ni65–F100", "O81–C97"]}, "outcome": "One saddle was found on the path. The lowest product found with no other bond of the gas parted is another form of CH₂F (on 1 Ni and 1 O) + F (on 1 Ni).", "values": [{"quantity": "barrier", "definition": "The energy of the saddle less that of intermediate 1.", "eV": {"r²SCAN+rVV10": 2.21, "HSE06-D3(BJ)": 2.62, "rev-vdW-DF2": 1.95, "RPBE": 2.13}, "agreement": "The slab's 3 methods with dispersion span 0.67 eV, or 30% of r²SCAN+rVV10's value.", "zero_point_term_to_add_eV": {"r²SCAN+rVV10": -0.09}}, {"quantity": "saddle's energy from the gas", "definition": "The energy of the saddle less that of the reactants apart. It's negative where the saddle lies below the gas's level.", "eV": {"r²SCAN+rVV10": 1.71, "HSE06-D3(BJ)": 2.31, "rev-vdW-DF2": 1.65, "RPBE": 2.4}, "agreement": "The slab's 3 methods with dispersion agree on the sign, and span 0.66 eV, or 39% of r²SCAN+rVV10's value. RPBE, without dispersion, has the same sign as r²SCAN+rVV10.", "zero_point_term_to_add_eV": {"r²SCAN+rVV10": -0.04}}, {"quantity": "reverse barrier", "definition": "The energy of the saddle less that of the path's end.", "eV": {"r²SCAN+rVV10": 2.1, "HSE06-D3(BJ)": 2.49, "rev-vdW-DF2": 1.93, "RPBE": 1.96}, "agreement": "The slab's 3 methods with dispersion span 0.56 eV, or 27% of r²SCAN+rVV10's value.", "zero_point_term_to_add_eV": {"r²SCAN+rVV10": -0.08}}, {"quantity": "largest rise", "definition": "Each method's own largest rise from one state to a later one, between the reactants and the products, among the states that it calculated. In r²SCAN+rVV10 it's from intermediate 1 to the saddle.", "eV": {"r²SCAN+rVV10": 2.21, "HSE06-D3(BJ)": 2.62, "rev-vdW-DF2": 1.95, "RPBE": 2.4}, "agreement": "The slab's 3 methods with dispersion span 0.67 eV, or 30% of r²SCAN+rVV10's value.", "zero_point_term_to_add_eV": {"r²SCAN+rVV10": -0.09}}, {"quantity": "adsorption energy", "definition": "The energy of intermediate 1 less that of the reactants apart. It's negative where the gas binds, before it reacts. Only places near the reacting sites were searched.", "eV": {"r²SCAN+rVV10": -0.51, "HSE06-D3(BJ)": -0.31, "rev-vdW-DF2": -0.3, "RPBE": 0.28}, "agreement": "The slab's 3 methods with dispersion agree on the sign, and span 0.21 eV, or 41% of r²SCAN+rVV10's value. RPBE, without dispersion, has the opposite sign to r²SCAN+rVV10.", "zero_point_term_to_add_eV": {"r²SCAN+rVV10": 0.04}}, {"quantity": "reaction energy", "definition": "The energy of the path's end less that of the reactants apart. It's negative where the step releases energy. The product is the minimum in which this path ends, and may not be the lowest.", "eV": {"r²SCAN+rVV10": -0.4, "HSE06-D3(BJ)": -0.18, "rev-vdW-DF2": -0.27, "RPBE": 0.45}, "agreement": "The slab's 3 methods with dispersion agree on the sign, and span 0.22 eV, or 55% of r²SCAN+rVV10's value. RPBE, without dispersion, has the opposite sign to r²SCAN+rVV10.", "zero_point_term_to_add_eV": {"r²SCAN+rVV10": 0.03}}, {"quantity": "reaction energy to the lowest product found", "definition": "The energy of the same bond's splitting, to the lowest product of a separate search over sites and conformers, which a learned potential proposed and DFT relaxed. No path to that product was calculated. This case's series take this value. In it C97 is bonded to H98, H99, O95 and F101; F100 is bonded to Ni80.", "eV": {"r²SCAN+rVV10": -0.49, "HSE06-D3(BJ)": -0.27, "rev-vdW-DF2": -0.33, "RPBE": 0.37}, "agreement": "The slab's 3 methods with dispersion agree on the sign, and span 0.22 eV, or 45% of r²SCAN+rVV10's value. RPBE, without dispersion, has the opposite sign to r²SCAN+rVV10."}], "rate_constants": {"about": "log₁₀ of rates in s⁻¹ over one saddle at one site, by harmonic transition-state theory. Each takes its method's energies, and r²SCAN+rVV10's quantum vibrations of the atoms that the zero-point terms cover, with those under 50 cm⁻¹ raised to that. The spread is that of the methods with dispersion. It isn't the whole error, since tunnelling, other paths, anharmonic motion and the other atoms' entropy are left out. None is given where a barrier is too low for the theory, or from a molecule that the method binds by under 3kT. They haven't been checked against measurements, and aren't rates of growth or etching.", "tables": [{"of": "From the gas over the saddle. It's for a free site and an ideal gas at 1 Torr, and holds while adsorbed molecules mostly desorb again. None is given where they would mostly fill the site.", "rates": [{"celsius": 25, "log10_per_second": {"r²SCAN+rVV10": -27.0, "HSE06-D3(BJ)": -37.2, "rev-vdW-DF2": -26.2, "RPBE": -38.8}, "spread_in_decades": 11.0}, {"celsius": 250, "log10_per_second": {"r²SCAN+rVV10": -14.6, "HSE06-D3(BJ)": -20.4, "rev-vdW-DF2": -14.1, "RPBE": -21.3}, "spread_in_decades": 6.3}, {"celsius": 600, "log10_per_second": {"r²SCAN+rVV10": -7.7, "HSE06-D3(BJ)": -11.2, "rev-vdW-DF2": -7.4, "RPBE": -11.7}, "spread_in_decades": 3.8}]}, {"of": "From intermediate 1 over the saddle. The molecule can desorb instead, so this doesn't rank gases by how readily they react.", "rates": [{"celsius": 25, "log10_per_second": {"r²SCAN+rVV10": -23.7, "HSE06-D3(BJ)": -30.4, "rev-vdW-DF2": -19.3, "RPBE": null}, "spread_in_decades": 11.1}, {"celsius": 250, "log10_per_second": {"r²SCAN+rVV10": -8.0, "HSE06-D3(BJ)": -11.9, "rev-vdW-DF2": -5.5, "RPBE": null}, "spread_in_decades": 6.4}, {"celsius": 600, "log10_per_second": {"r²SCAN+rVV10": 0.4, "HSE06-D3(BJ)": -1.9, "rev-vdW-DF2": 1.9, "RPBE": null}, "spread_in_decades": 3.8}]}, {"of": "Backwards from the path's end over the saddle.", "rates": [{"celsius": 25, "log10_per_second": {"r²SCAN+rVV10": -21.4, "HSE06-D3(BJ)": -27.9, "rev-vdW-DF2": -18.4, "RPBE": -19.0}, "spread_in_decades": 9.5}, {"celsius": 250, "log10_per_second": {"r²SCAN+rVV10": -6.4, "HSE06-D3(BJ)": -10.2, "rev-vdW-DF2": -4.7, "RPBE": -5.0}, "spread_in_decades": 5.5}, {"celsius": 600, "log10_per_second": {"r²SCAN+rVV10": 1.6, "HSE06-D3(BJ)": -0.6, "rev-vdW-DF2": 2.6, "RPBE": 2.4}, "spread_in_decades": 3.2}]}]}, "notes": ["Where two minima follow each other on the path, the saddle between them wasn't located. They can differ in conformation or in bonding.", "HSE06-D3(BJ)'s values are less sure, since the program warned of the surface before the step, intermediate 1, the saddle and the path's end (dispersion reference change).", "D3's coefficients for Ni switch near these structures, by a step of about 0.07 eV for each such atom, so HSE06-D3(BJ)'s values, and any that build on them, are less sure."], "states": {"about": "All of these are r²SCAN+rVV10's, unless a key names another method. An atom's number is its place in the cell, and a bonded neighbour is any atom within about 1.3 times the sum of the covalent radii, which at a saddle can be a mere contact. Energies count from the surface before the step, with any arriving gas far away. An imaginary wavenumber is from DFT's curvature along a direction that the optimiser's model gave, so its size is a lower limit. Stiff vibrations are the harmonic ones above 1300 cm⁻¹, of the atoms around the reacting bonds alone. Atoms' moments are Hirshfeld's. A slab's gap and edges are those of the whole thin slab at its k-points, surface states and underside included, so they aren't the material's own. Where a molecule has no bound empty level, its LUMO is a state of its box. The dipole is the whole cell's, and is positive where its positive end is on top.", "in_order": [{"state": "the surface before the step", "is": "a minimum", "bonded_neighbours_Å": {"Ni65": "O49 2.04, O93 2.07, O96 2.07, O84 2.08, O81 2.08", "O81": "Ni33 2.06, Ni73 2.07, Ni74 2.07, Ni66 2.08, Ni65 2.08"}, "bader_charges_e": {"Ni65": 1.25, "O81": -1.25}, "moments_muB": {"cell": 0.0, "Ni1": 1.6, "Ni2": 1.6, "Ni3": 1.6, "Ni4": 1.6}, "gap_eV": {"r²SCAN+rVV10": 1.88, "HSE06-D3(BJ)": 3.6}, "band_edges_from_the_vacuum_eV": {"r²SCAN+rVV10": {"highest_filled": -4.78, "lowest_empty": -2.9}, "HSE06-D3(BJ)": {"highest_filled": -5.6, "lowest_empty": -2.0}}, "dipole_e_Å": 0.0}, {"state": "the arriving gas", "is": "a molecule of CH₂F₂", "lengths_Å": {"F100–C97": 1.36}, "stiff_vibrations_per_cm": [1451, 1527, 3032, 3103], "bonded_neighbours_Å": {"C97": "H99 1.09, H98 1.09, F100 1.36, F101 1.36", "F100": "C97 1.36"}, "bader_charges_e": {"C97": 1.25, "F100": -0.67}, "homo_lumo_gap_eV": {"r²SCAN+rVV10": 8.46, "HSE06-D3(BJ)": 9.2}}, {"state": "the path's start", "is": "a minimum", "energy_eV": -0.51, "lengths_Å": {"F100–C97": 1.37, "Ni65–F100": 2.39, "O81–C97": 4.16}}, {"state": "intermediate 1", "is": "a minimum", "energy_eV": -0.51, "lengths_Å": {"F100–C97": 1.37, "Ni65–F100": 2.38, "O81–C97": 2.94}, "stiff_vibrations_per_cm": [1449, 1484, 3063, 3152], "bonded_neighbours_Å": {"Ni65": "O49 2.06, O96 2.08, O84 2.08, O93 2.09, O81 2.09", "O81": "Ni33 2.06, Ni74 2.07, Ni66 2.08, Ni73 2.09, Ni65 2.09", "C97": "H99 1.09, H98 1.09, F101 1.37, F100 1.37", "F100": "C97 1.37"}, "bader_charges_e": {"Ni65": 1.28, "O81": -1.25, "C97": 1.19, "F100": -0.68, "sum over the atoms from the gas": -0.01}, "moments_muB": {"cell": 0.0, "Ni1": 1.6, "Ni2": 1.6, "Ni3": 1.6, "Ni4": 1.6}, "gap_eV": {"r²SCAN+rVV10": 1.88, "HSE06-D3(BJ)": 3.59}, "dipole_e_Å": 0.36}, {"state": "the saddle", "is": "a saddle", "energy_eV": 1.71, "lengths_Å": {"F100–C97": 2.06, "Ni65–F100": 1.89, "O81–C97": 2.18}, "imaginary_wavenumber_per_cm": 515, "stiff_vibrations_per_cm": [1504, 3067, 3251], "bonded_neighbours_Å": {"Ni65": "F100 1.89, O96 2.10, O81 2.10, O84 2.13, O93 2.13, O49 2.13", "O81": "Ni74 2.10, Ni65 2.10, Ni66 2.11, Ni73 2.12", "C97": "H98 1.08, H99 1.09, F101 1.32", "F100": "Ni65 1.89"}, "bader_charges_e": {"Ni65": 1.34, "O81": -1.14, "C97": 0.85, "F100": -0.66, "sum over the atoms from the gas": -0.26}, "moments_muB": {"cell": 0.0, "Ni65": -1.61, "Ni1": 1.6, "Ni3": 1.6, "Ni2": 1.6}, "gap_eV": {"r²SCAN+rVV10": 1.19, "HSE06-D3(BJ)": 2.4}, "dipole_e_Å": 0.03}, {"state": "the path's end", "is": "a minimum", "energy_eV": -0.4, "lengths_Å": {"F100–C97": 2.69, "Ni65–F100": 1.86, "O81–C97": 1.4}, "stiff_vibrations_per_cm": [1419, 1475, 2933, 3089], "bonded_neighbours_Å": {"Ni65": "F100 1.86, O96 2.04, O93 2.13, O84 2.14, O49 2.21", "O81": "C97 1.40, Ni74 2.13, Ni66 2.18", "C97": "H98 1.09, H99 1.10, O81 1.40, F101 1.42", "F100": "Ni65 1.86"}, "bader_charges_e": {"Ni65": 1.3, "O81": -1.24, "C97": 1.03, "F100": -0.76, "sum over the atoms from the gas": -0.23}, "moments_muB": {"cell": 0.0, "Ni9": -1.61, "Ni65": -1.61, "Ni77": 1.61, "Ni1": 1.6}, "gap_eV": {"r²SCAN+rVV10": 1.62, "HSE06-D3(BJ)": 3.56}, "dipole_e_Å": -0.44, "other_bonds_since_the_reactants": "Ni73–F101 formed, and Ni33–O81 parted"}]}, "structures": {"about": "Positions in Å of the reacting groups and the atoms that hold them, with the vacuum along +z. The minima and saddles are r²SCAN+rVV10's. The slab is periodic in its plane, so two bonded atoms may be printed a cell apart.", "the path's start": "Ni33 13.20 13.20 8.06; O49 11.73 11.74 8.07; Ni65 11.71 11.73 10.13; Ni66 11.71 14.67 10.10; Ni73 14.65 11.74 10.09; Ni74 14.65 14.67 10.10; O81 13.19 13.20 10.12; O84 13.20 10.27 10.12; O93 10.25 13.21 10.12; O96 10.24 10.27 10.09; C97 12.35 10.26 12.94; H98 12.30 10.25 14.03; H99 13.36 10.26 12.51; F100 11.69 11.37 12.49; F101 11.69 9.15 12.48", "the saddle": "Ni33 13.18 13.19 8.06; O49 11.74 11.74 8.08; Ni65 11.72 11.74 10.21; Ni66 11.68 14.68 10.10; Ni73 14.67 11.71 10.12; Ni74 14.68 14.69 10.08; O81 13.20 13.22 10.29; O84 13.22 10.24 10.09; O93 10.22 13.24 10.08; O96 10.23 10.25 10.08; C97 13.44 13.15 12.46; H98 12.76 13.14 13.29; H99 13.85 14.10 12.14; F100 11.83 11.91 12.09; F101 14.32 12.18 12.48", "the path's end": "Ni33 13.19 13.18 8.01; O49 11.76 11.77 8.10; Ni65 11.62 11.65 10.30; Ni66 11.65 14.72 10.13; Ni73 14.70 11.68 10.16; Ni74 14.72 14.73 10.10; O81 13.23 13.30 10.63; O84 13.21 10.24 10.09; O93 10.22 13.25 10.09; O96 10.20 10.21 10.03; C97 13.48 13.28 12.01; H98 12.58 13.05 12.58; H99 14.02 14.18 12.34; F100 11.41 11.56 12.15; F101 14.37 12.20 12.24"}, "notes_on_the_results": {"doubts": ["The program warned of the lowest product in HSE06-D3(BJ) (dispersion reference change).", "Another proposed path, which might be lower, came to nothing in DFT. It reacted in another way first."]}, "run_times": ["search for the step's paths with the learned potential PET-MAD and D3(BJ) (101 atoms): 2,288 s on 16 vCPUs (AMD EPYC).", "starts for a second search with the learned potential PET-MAD and D3(BJ) (101 atoms): 196 s on 8 vCPUs (AMD EPYC).", "searches for saddles and their ends with a learned potential, and not DFT (101 atoms): 33 s on one shared H100.", "single points on a second search's paths with the learned potential PET-MAD and D3(BJ) (101 atoms): 55 s on 4 vCPUs (Intel Xeon).", "r²SCAN+rVV10 relaxation, with the learned potential PET-MAD choosing the steps, 8 runs (96 to 101 atoms): 204 to 783 s each on 16 vCPUs (AMD EPYC, AMD EPYC 9755, Intel Xeon, Intel Xeon 6975P-C, Intel Xeon Platinum 8375C).", "r²SCAN+rVV10 single point, with a search for lower electronic states, 12 runs (96 to 101 atoms): 357 to 1,401 s each on 16 vCPUs (AMD EPYC, AMD EPYC 9755, Intel Xeon, Intel Xeon 6975P-C).", "r²SCAN+rVV10 relaxation of a molecule in the DFT code, with the learned potential PET-MAD choosing the steps (5 atoms): 29 s on 8 vCPUs (AMD EPYC).", "r²SCAN+rVV10 single point of a molecule in the DFT code, with a search for lower electronic states (5 atoms): 26 s on 8 vCPUs (AMD EPYC).", "r²SCAN+rVV10 search for saddles and their ends in the DFT code, with the learned potential PET-MAD choosing the steps (101 atoms): 28,062 s on 16 vCPUs (Intel Xeon).", "rev-vdW-DF2 single point, with a search for lower electronic states, 2 runs (96 to 101 atoms): 256 to 576 s each on 16 vCPUs (AMD EPYC, Intel Xeon 6975P-C).", "RPBE single point, with a search for lower electronic states, 2 runs (96 to 101 atoms): 367 to 439 s each on 16 vCPUs (Intel Xeon, Intel Xeon 6975P-C).", "HSE06-D3(BJ) single point, with a search for lower electronic states, 2 runs (96 to 101 atoms): 20 to 23 s each on one H100.", "ωB97M-V single point, with a search for lower electronic states (101 atoms): 58 s on one H100.", "rev-vdW-DF2 single point of a molecule in the DFT code, with a search for lower electronic states (5 atoms): 11 s on 8 vCPUs (AMD EPYC).", "RPBE single point of a molecule in the DFT code, with a search for lower electronic states (5 atoms): 7 s on 8 vCPUs (AMD EPYC).", "HSE06-D3(BJ) single point of a molecule in the DFT code, with a search for lower electronic states (5 atoms): 12 s on 8 vCPUs (AMD EPYC).", "rev-vdW-DF2 single points on 3 structures in the DFT code, with a search for lower electronic states (101 atoms): 1,547 s on 16 vCPUs (Intel Xeon).", "RPBE single points on 3 structures in the DFT code, with a search for lower electronic states (101 atoms): 1,591 s on 16 vCPUs (Intel Xeon).", "HSE06-D3(BJ) single points on 3 structures in the DFT code, with a search for lower electronic states (101 atoms): 88 s on one H100.", "r²SCAN+rVV10 force constants by finite differences in the DFT code, 4 runs (96 to 101 atoms): 2,099 to 3,175 s each on 16 vCPUs (Intel Xeon).", "r²SCAN+rVV10 force constants by finite differences in the DFT code (5 atoms): 101 s on 8 vCPUs (AMD EPYC)."]}